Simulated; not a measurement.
{"formula": "BaBiO3", "space_group": "C2/m", "property": "point defect", "of": {"defect": "interstitial H"}, "method": {"name": "HSE06 supercell at one k-point, with the atoms held where r²SCAN left them after a search in PBEsol, and corrected for its size", "program": "VASP 6.6.1, with our DFT code for the band gap and the permittivities, and pydefect 0.10.1 for the correction", "known_error": "Hydrogen's levels were 0.09 eV from measured ones on average in eight semiconductors."}, "notes": ["Charges from +1 to −1 were calculated, in a supercell of 60 atoms whose images lie 10.6 Å apart. There, at one mean-value k-point, away from Γ, VASP relaxed 13 defect structures with PBEsol, and then, with r²SCAN, the best at each charge that the defect held. A relaxation stops, often at its first step in the second functional, once it is predicted to gain under 4 meV more in the first or 8 meV in the second, and that gain is counted. One that runs out of steps may have up to 50 meV left. The size correction (after Kumagai and Oba) uses a static permittivity of 30 to 40 by axis.", "Only its likeliest places were calculated, so a lower one may have been missed. Only the nearest neighbours are listed, so longer bonds may be left out."], "caution": "Some of these results are doubtful; see the notes after them.", "structure": {"cell": {"a": 10.641, "b": 6.15, "c": 6.207, "beta": 125.33}, "sites": [["Ba", "4i", 0.2489, 0, 0.7425], ["Bi", "2a", 0, 0, 0], ["Bi", "2d", 0, 0.5, 0.5], ["O", "4i", 0.2606, 0, 0.1886], ["O", "8j", 0.0396, 0.2577, 0.3011]], "relaxed_in": "r²SCAN", "starting_structure": "a measured one from the Crystallography Open Database"}, "values": {"host_band_gap_eV": 0.68, "stable_charges": [1, 0], "further_charges_may_be_stable": true, "transition_levels": [{"charges": "+1/0", "above_valence_band_eV": null, "below_conduction_band_eV": null}]}, "ground_state": {"method": "r²SCAN", "program": "our DFT code", "energy_above_hull_meV_per_atom": 0, "magnetic_order": "none"}, "notes_on_the_results": {"notes": ["VASP then ran HSE06 on three of the defect's structures and on the perfect cell, with the atoms held. Those are the states that were stable in r²SCAN or might become so, and the hybrid hasn't tested any other charge. The valence-band top is the perfect cell's highest level, moved by r²SCAN's step from its k-point to the true top, and the gap of 0.7 eV is HSE06's by our DFT code. These values leave out spin–orbit coupling, which narrows the ground state's gap by 0.07 eV.", "As the Fermi level rises through the gap, the defect's charge goes from +1 to 0. (+1/0) isn't settled: at a charge of 0, not every starting structure settled in the search for a distortion that traps its electron. It isn't known whether the defect can turn negative.", "Counting from the valence-band top, the study from r²SCAN's energies, in the same gap, has (+1/0) not settled.", "At a charge of +1, it has 1 O at 1.01 Å.", "In r²SCAN the lowest state at a charge of −1 came from the proton's own structure, and lies 0.20 eV below the best from the other starting structures. From +1 to that state the H stays bonded to O, and the highest filled orbital then has its largest share, 11%, on one Bi.", "These further numbers aren't settled. By HSE06's own states, at +1, 0 and −1, (+1/0) lies 0.29 eV inside the conduction band.", "The remaining notes are on the crystal's structure and ground state.", "In r²SCAN, a gap as narrow as this crystal's is often half the real one, or less."]}, "run_times": {"this_property": ["Our DFT code, r²SCAN single point, 2 runs (10 atoms): 8 s (60 k-points) and 32 s (6×6×6 k-mesh) on 4 vCPUs (Intel Xeon).", "Our DFT code, HSE06 single point with band energies (10 atoms, 105 k-points, bands at 7 k-points): 82 s on 16 vCPUs (AMD EPYC).", "Our DFT code, r²SCAN single point with band energies (10 atoms, 5×5×5 k-mesh, bands at 4 k-points): 23 s on 4 vCPUs (Intel Xeon).", "Our DFT code, r²SCAN DFPT Γ-point phonons, permittivity and Born charges with their ground state (10 atoms, 5×5×5 k-mesh, 7×7×7 k-mesh for the density and further k-points of its own for the field's response): 50 s on 16 vCPUs (AMD EPYC).", "pydefect, finite-size charge corrections, 16 runs: 1 to 2 s each on 4 vCPUs, summing to 28 s.", "Its runs, timed or not, include those on the perfect crystal, and the semilocal search for the defect's structures."]}}